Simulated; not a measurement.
{"material": "amorphous Er₀.₅Ga₀.₅O₀.₉₁N₀.₃₉ on 4H-SiC", "family": "amorphous insulators on GaN and silicon carbide", "design": {"channel": "4H-SiC", "host": "Er", "guest": "Ga", "share": 0.5, "nitrogen": 0.3}, "what": "one periodic stack of amorphous Er₀.₅Ga₀.₅O₀.₉₁N₀.₃₉ and 4H-SiC(0001), with two interfaces", "formula": "Er24Ga24C120H24N22O51Si120", "method": "Quenched from the melt with the learned potential PET-MAD, and partly relaxed in r²SCAN (our DFT code) with the channel's inner planes held. The barriers use this stack's line-up, HSE06 edges for the channel, and dielectric-dependent PBE0 edges for the vibrating glass. The channel is two mirrored halves, whose backs are capped with hydrogen and face each other across a gap.", "check_against_measurements": {"summary": "Barriers for holes were compared with 18 photoemission values from three groups, mostly of simple oxides on GaN. A change of insulator within one group's values was 0.63 eV off, against 1.03 eV for predicting no change, but among the metal oxides alone it was hardly better than predicting no change. Barriers for electrons failed the same check (1.6 eV off, no better than no change), and oxynitrides, the interface's own dipole and the other properties are unchecked.", "properties": {"barrier for holes": {"bar": "missed, with an error in a change of 0.63 eV, where 0.5 was allowed and predicting no change gives 1.03", "least_change_taken_as_resolved": "0.65 eV"}}, "failed": {"barrier for electrons": "an error in a change of 1.63 eV, against a bar of 0.50 and 1.60 for predicting no change"}}, "known_limit": "Against 12 measured cases on GaN and SiC, ten of this method's conduction edges were within about 0.8 eV, as often high as low. MgO's was about 3 eV too low, and that of an oxide of Al and Ti 1.5 eV too high. So a change in the barrier for electrons between insulators was no better than predicting none. Where our DFT code holds a lanthanide's 4f shell in the core, it uses pslibrary's PAW files with an added f projector. That projector was set by agreement with VASP, so a repeat in VASP isn't wholly independent.", "caveats": ["The learned potential treated Er as Y. DFT has Er with its 4f shell in the core, so the edges leave out any 4f levels.", "By our own rule, a cell is partly crystallised if its cations' strongest Bragg peak is over half a perfect crystal's. Glassy ones have 0.15 to 0.4 of it, and some lie between.", "The hybrid's gaps of these glasses can miss those of real films by about 2 eV either way. Silica's is 9.9 eV against a measured 8.9 (Afanas'ev and Stesmans, 2000), and MgO's barriers on GaN are 2.3 eV for holes and 0.1 for electrons, against a measured 1.2 and 2.8 (Supardan and colleagues, 2019)."], "quench_ps": 13.8, "partly_crystallised": false, "strongest_bragg_peak_of_the_cations": 0.183, "barriers_ev": {"electrons": -1.087, "holes": 1.67}, "r2scan_gap_at_one_k_point_ev": 0.765, "largest_force_left_ev_angstrom": 0.087, "structure_from_learned_potential": {"lattice_angstrom": [[9.228, 5.328, 0.0], [-9.228, 5.328, 0.0], [0.0, 0.0, 46.936]], "sites_fractional": [["Si", 0.0039, 0.5084, 0.5825], ["Si", 0.1698, 0.8396, 0.5855], ["Si", 0.9983, 0.9998, 0.5833], ["Si", 0.1622, 0.3352, 0.5849], ["Si", 0.3304, 0.668, 0.5838], ["Si", 0.3321, 0.17, 0.5844], ["Si", 0.4999, 0.5028, 0.5851], ["Si", 0.6646, 0.8364, 0.5856], ["Si", 0.4967, 0.0036, 0.5839], ["Si", 0.6665, 0.3337, 0.5836], ["Si", 0.8304, 0.6659, 0.5842], ["Si", 0.8323, 0.1734, 0.5823], ["C", 0.1688, 0.6734, 0.5699], ["C", 0.3323, 0.0049, 0.5704], ["C", 0.1649, 0.1693, 0.5711], ["C", 0.3323, 0.5005, 0.5716], ["C", 0.4988, 0.8358, 0.5714], ["C", 0.4996, 0.3365, 0.5712], ["C", 0.6654, 0.6691, 0.5711], ["C", 0.8321, 0.0027, 0.5709], ["C", 0.6636, 0.1677, 0.5697], ["C", 0.8328, 0.5018, 0.5706], ["C", 0.9984, 0.8325, 0.5712], ["C", 0.0009, 0.3389, 0.5698], ["Si", 0.1673, 0.6684, 0.5301], ["Si", 0.333, 0.0006, 0.5304], ["Si", 0.1664, 0.1671, 0.5305], ["Si", 0.3332, 0.4999, 0.5308], ["Si", 0.4998, 0.8337, 0.5307], ["Si", 0.4998, 0.3339, 0.5306], ["Si", 0.6663, 0.6671, 0.5307], ["Si", 0.8328, 0.9999, 0.5305], ["Si", 0.6656, 0.1667, 0.5299], ["Si", 0.8331, 0.5005, 0.5302], ["Si", 0.9997, 0.8327, 0.5306], ["Si", 0.0006, 0.3344, 0.53], ["C", 0.1667, 0.5, 0.5169], ["C", 0.3333, 0.8333, 0.5169], ["C", 0.1667, 1.0, 0.5169], ["C", 0.3333, 0.3333, 0.5169], ["C", 0.5, 0.6667, 0.5169], ["C", 0.5, 0.1667, 0.5169], ["C", 0.6667, 0.5, 0.5169], ["C", 0.8333, 0.8333, 0.5169], ["C", 0.6667, 1.0, 0.5169], ["C", 0.8333, 0.3333, 0.5169], ["C", 0.0, 0.6667, 0.5169], ["C", 0.0, 0.1667, 0.5169], ["Si", 0.1667, 0.5, 0.4766], ["Si", 0.3333, 0.8333, 0.4766], ["Si", 0.1667, 1.0, 0.4766], ["Si", 0.3333, 0.3333, 0.4766], ["Si", 0.5, 0.6667, 0.4766], ["Si", 0.5, 0.1667, 0.4766], ["Si", 0.6667, 0.5, 0.4766], ["Si", 0.8333, 0.8333, 0.4766], ["Si", 0.6667, 1.0, 0.4766], ["Si", 0.8333, 0.3333, 0.4766], ["Si", 0.0, 0.6667, 0.4766], ["Si", 0.0, 0.1667, 0.4766], ["C", 0.1667, 0.6667, 0.4631], ["C", 0.3333, 0.0, 0.4631], ["C", 0.1667, 0.1667, 0.4631], ["C", 0.3333, 0.5, 0.4631], ["C", 0.5, 0.8333, 0.4631], ["C", 0.5, 0.3333, 0.4631], ["C", 0.6667, 0.6667, 0.4631], ["C", 0.8333, 0.0, 0.4631], ["C", 0.6667, 0.1667, 0.4631], ["C", 0.8333, 0.5, 0.4631], ["C", 0.0, 0.8333, 0.4631], ["C", 0.0, 0.3333, 0.4631], ["Si", 0.1667, 0.6667, 0.4229], ["Si", 0.3333, 0.0, 0.4229], ["Si", 0.1667, 0.1667, 0.4229], ["Si", 0.3333, 0.5, 0.4229], ["Si", 0.5, 0.8333, 0.4229], ["Si", 0.5, 0.3333, 0.4229], ["Si", 0.6667, 0.6667, 0.4229], ["Si", 0.8333, 0.0, 0.4229], ["Si", 0.6667, 0.1667, 0.4229], ["Si", 0.8333, 0.5, 0.4229], ["Si", 0.0, 0.8333, 0.4229], ["Si", 0.0, 0.3333, 0.4229], ["C", 1.0, 0.5, 0.4096], ["C", 0.1667, 0.8333, 0.4096], ["C", 0.0, 0.0, 0.4096], ["C", 0.1667, 0.3333, 0.4096], ["C", 0.3333, 0.6667, 0.4096], ["C", 0.3333, 0.1667, 0.4096], ["C", 0.5, 0.5, 0.4096], ["C", 0.6667, 0.8333, 0.4096], ["C", 0.5, 1.0, 0.4096], ["C", 0.6667, 0.3333, 0.4096], ["C", 0.8333, 0.6667, 0.4096], ["C", 0.8333, 0.1667, 0.4096], ["Si", 1.0, 0.5, 0.3693], ["Si", 0.1667, 0.8333, 0.3693], ["Si", 0.0, 0.0, 0.3693], ["Si", 0.1667, 0.3333, 0.3693], ["Si", 0.3333, 0.6667, 0.3693], ["Si", 0.3333, 0.1667, 0.3693], ["Si", 0.5, 0.5, 0.3693], ["Si", 0.6667, 0.8333, 0.3693], ["Si", 0.5, 1.0, 0.3693], ["Si", 0.6667, 0.3333, 0.3693], ["Si", 0.8333, 0.6667, 0.3693], ["Si", 0.8333, 0.1667, 0.3693], ["C", 0.1667, 0.6667, 0.3558], ["C", 0.3333, 0.0, 0.3558], ["C", 0.1667, 0.1667, 0.3558], ["C", 0.3333, 0.5, 0.3558], ["C", 0.5, 0.8333, 0.3558], ["C", 0.5, 0.3333, 0.3558], ["C", 0.6667, 0.6667, 0.3558], ["C", 0.8333, 0.0, 0.3558], ["C", 0.6667, 0.1667, 0.3558], ["C", 0.8333, 0.5, 0.3558], ["C", 0.0, 0.8333, 0.3558], ["C", 0.0, 0.3333, 0.3558], ["H", 0.1667, 0.6667, 0.3331], ["H", 0.3333, 0.0, 0.3331], ["H", 0.1667, 0.1667, 0.3331], ["H", 0.3333, 0.5, 0.3331], ["H", 0.5, 0.8333, 0.3331], ["H", 0.5, 0.3333, 0.3331], ["H", 0.6667, 0.6667, 0.3331], ["H", 0.8333, 0.0, 0.3331], ["H", 0.6667, 0.1667, 0.3331], ["H", 0.8333, 0.5, 0.3331], ["H", 0.0, 0.8333, 0.3331], ["H", 0.0, 0.3333, 0.3331], ["Si", 0.9982, 0.4985, 0.9986], ["Si", 0.1687, 0.8372, 0.9971], ["Si", 0.0012, 0.0021, 0.0014], ["Si", 0.1639, 0.3329, 0.9997], ["Si", 0.3297, 0.6656, 0.999], ["Si", 0.3342, 0.1679, 0.001], ["Si", 0.4938, 0.4997, 0.9987], ["Si", 0.6707, 0.8346, 0.9995], ["Si", 0.5007, 0.0008, 0.9987], ["Si", 0.6644, 0.3386, 0.0012], ["Si", 0.8344, 0.6691, 0.0001], ["Si", 0.8329, 0.167, 0.999], ["C", 0.1642, 0.6675, 0.0127], ["C", 0.335, 0.0007, 0.0127], ["C", 0.167, 0.168, 0.0137], ["C", 0.3304, 0.4997, 0.0134], ["C", 0.5017, 0.8341, 0.0119], ["C", 0.4979, 0.3358, 0.0141], ["C", 0.6649, 0.6657, 0.0126], ["C", 0.8329, 0.0015, 0.0136], ["C", 0.6662, 0.1689, 0.0123], ["C", 0.8342, 0.5023, 0.0134], ["C", 0.0007, 0.8347, 0.0133], ["C", 0.9976, 0.3326, 0.013], ["Si", 0.1659, 0.6668, 0.0528], ["Si", 0.3335, 0.9995, 0.0531], ["Si", 0.1669, 0.1672, 0.0538], ["Si", 0.3328, 0.4999, 0.0533], ["Si", 0.5002, 0.8334, 0.0529], ["Si", 0.4995, 0.334, 0.0538], ["Si", 0.6661, 0.6663, 0.0532], ["Si", 0.833, 0.0003, 0.0537], ["Si", 0.6665, 0.1668, 0.0532], ["Si", 0.8342, 0.5009, 0.0536], ["Si", 0.0004, 0.8331, 0.0534], ["Si", 0.9999, 0.3336, 0.0533], ["C", 0.1667, 0.5, 0.0669], ["C", 0.3333, 0.8333, 0.0669], ["C", 0.1667, 1.0, 0.0669], ["C", 0.3333, 0.3333, 0.0669], ["C", 0.5, 0.6667, 0.0669], ["C", 0.5, 0.1667, 0.0669], ["C", 0.6667, 0.5, 0.0669], ["C", 0.8333, 0.8333, 0.0669], ["C", 0.6667, 1.0, 0.0669], ["C", 0.8333, 0.3333, 0.0669], ["C", 0.0, 0.6667, 0.0669], ["C", 0.0, 0.1667, 0.0669], ["Si", 0.1667, 0.5, 0.1073], ["Si", 0.3333, 0.8333, 0.1073], ["Si", 0.1667, 1.0, 0.1073], ["Si", 0.3333, 0.3333, 0.1073], ["Si", 0.5, 0.6667, 0.1073], ["Si", 0.5, 0.1667, 0.1073], ["Si", 0.6667, 0.5, 0.1073], ["Si", 0.8333, 0.8333, 0.1073], ["Si", 0.6667, 1.0, 0.1073], ["Si", 0.8333, 0.3333, 0.1073], ["Si", 0.0, 0.6667, 0.1073], ["Si", 0.0, 0.1667, 0.1073], ["C", 0.1667, 0.6667, 0.1207], ["C", 0.3333, 0.0, 0.1207], ["C", 0.1667, 0.1667, 0.1207], ["C", 0.3333, 0.5, 0.1207], ["C", 0.5, 0.8333, 0.1207], ["C", 0.5, 0.3333, 0.1207], ["C", 0.6667, 0.6667, 0.1207], ["C", 0.8333, 0.0, 0.1207], ["C", 0.6667, 0.1667, 0.1207], ["C", 0.8333, 0.5, 0.1207], ["C", 0.0, 0.8333, 0.1207], ["C", 0.0, 0.3333, 0.1207], ["Si", 0.1667, 0.6667, 0.1609], ["Si", 0.3333, 0.0, 0.1609], ["Si", 0.1667, 0.1667, 0.1609], ["Si", 0.3333, 0.5, 0.1609], ["Si", 0.5, 0.8333, 0.1609], ["Si", 0.5, 0.3333, 0.1609], ["Si", 0.6667, 0.6667, 0.1609], ["Si", 0.8333, 0.0, 0.1609], ["Si", 0.6667, 0.1667, 0.1609], ["Si", 0.8333, 0.5, 0.1609], ["Si", 0.0, 0.8333, 0.1609], ["Si", 0.0, 0.3333, 0.1609], ["C", 1.0, 0.5, 0.1742], ["C", 0.1667, 0.8333, 0.1742], ["C", 0.0, 0.0, 0.1742], ["C", 0.1667, 0.3333, 0.1742], ["C", 0.3333, 0.6667, 0.1742], ["C", 0.3333, 0.1667, 0.1742], ["C", 0.5, 0.5, 0.1742], ["C", 0.6667, 0.8333, 0.1742], ["C", 0.5, 1.0, 0.1742], ["C", 0.6667, 0.3333, 0.1742], ["C", 0.8333, 0.6667, 0.1742], ["C", 0.8333, 0.1667, 0.1742], ["Si", 1.0, 0.5, 0.2146], ["Si", 0.1667, 0.8333, 0.2146], ["Si", 0.0, 0.0, 0.2146], ["Si", 0.1667, 0.3333, 0.2146], ["Si", 0.3333, 0.6667, 0.2146], ["Si", 0.3333, 0.1667, 0.2146], ["Si", 0.5, 0.5, 0.2146], ["Si", 0.6667, 0.8333, 0.2146], ["Si", 0.5, 1.0, 0.2146], ["Si", 0.6667, 0.3333, 0.2146], ["Si", 0.8333, 0.6667, 0.2146], ["Si", 0.8333, 0.1667, 0.2146], ["C", 0.1667, 0.6667, 0.228], ["C", 0.3333, 0.0, 0.228], ["C", 0.1667, 0.1667, 0.228], ["C", 0.3333, 0.5, 0.228], ["C", 0.5, 0.8333, 0.228], ["C", 0.5, 0.3333, 0.228], ["C", 0.6667, 0.6667, 0.228], ["C", 0.8333, 0.0, 0.228], ["C", 0.6667, 0.1667, 0.228], ["C", 0.8333, 0.5, 0.228], ["C", 0.0, 0.8333, 0.228], ["C", 0.0, 0.3333, 0.228], ["H", 0.1667, 0.6667, 0.2508], ["H", 0.3333, 0.0, 0.2508], ["H", 0.1667, 0.1667, 0.2508], ["H", 0.3333, 0.5, 0.2508], ["H", 0.5, 0.8333, 0.2508], ["H", 0.5, 0.3333, 0.2508], ["H", 0.6667, 0.6667, 0.2508], ["H", 0.8333, 0.0, 0.2508], ["H", 0.6667, 0.1667, 0.2508], ["H", 0.8333, 0.5, 0.2508], ["H", 0.0, 0.8333, 0.2508], ["H", 0.0, 0.3333, 0.2508], ["N", 0.185, 0.85, 0.6219], ["Ga", 0.8316, 0.8387, 0.6368], ["N", 0.9115, 0.9163, 0.9081], ["O", 0.5623, 0.2083, 0.9136], ["O", 0.5559, 0.2644, 0.7301], ["O", 0.0216, 0.5244, 0.8485], ["Ga", 0.9317, 0.2794, 0.7853], ["O", 0.6705, 0.3388, 0.6185], ["N", 0.6573, 0.4412, 0.6775], ["O", 0.6725, 0.5177, 0.9081], ["O", 0.0319, 0.5696, 0.6714], ["N", 0.4877, 0.492, 0.9616], ["O", 0.4225, 0.4735, 0.8676], ["Er", 0.3558, 0.0285, 0.9335], ["Ga", 0.1674, 0.4983, 0.9475], ["Ga", 0.1747, 0.6003, 0.8208], ["O", 0.0852, 0.8251, 0.8635], ["O", 0.2398, 0.0563, 0.672], ["Er", 0.9047, 0.2865, 0.8604], ["O", 0.7948, 0.2432, 0.6839], ["N", 0.1594, 0.3272, 0.9628], ["Ga", 0.3241, 0.3244, 0.9469], ["O", 0.1949, 0.4969, 0.9059], ["O", 0.4949, 0.0136, 0.619], ["Er", 0.6775, 0.0368, 0.6478], ["Ga", 0.0484, 0.9185, 0.7905], ["Er", 0.4714, 0.6712, 0.6526], ["Ga", 0.7341, 0.3391, 0.7517], ["Ga", 0.1819, 0.6546, 0.7003], ["N", 0.2443, 0.2325, 0.9107], ["O", 0.9065, 0.0974, 0.6597], ["Er", 0.8376, 0.5344, 0.8229], ["Er", 0.4424, 0.8897, 0.775], ["O", 0.7261, 0.6398, 0.8415], ["Er", 0.2905, 0.4722, 0.7684], ["O", 0.6991, 0.3225, 0.8481], ["O", 0.8525, 0.7991, 0.6738], ["Ga", 0.4721, 0.8982, 0.6961], ["O", 0.3483, 0.1071, 0.8665], ["Er", 0.1369, 0.1601, 0.6498], ["N", 0.6656, 0.8385, 0.6225], ["Ga", 0.6424, 0.2013, 0.8151], ["O", 0.8321, 0.1642, 0.9638], ["Er", 0.1765, 0.6837, 0.8868], ["O", 0.9941, 0.0054, 0.9664], ["O", 0.3232, 0.7414, 0.847], ["Ga", 0.028, 0.0871, 0.7549], ["Er", 0.5363, 0.4718, 0.7168], ["N", 0.1673, 0.8472, 0.961], ["Ga", 0.7555, 0.9744, 0.8015], ["O", 0.3017, 0.3284, 0.7322], ["Er", 0.9946, 0.1515, 0.9325], ["Ga", 0.627, 0.2586, 0.689], ["O", 0.6846, 0.3649, 0.7892], ["Er", 0.853, 0.7059, 0.8856], ["O", 0.0067, 0.4779, 0.793], ["O", 0.1003, 0.3208, 0.683], ["O", 0.3195, 0.658, 0.6188], ["O", 0.9961, 0.9878, 0.6185], ["Er", 0.1235, 0.0504, 0.8765], ["Ga", 0.7765, 0.8675, 0.7042], ["O", 0.3631, 0.8533, 0.909], ["O", 0.3248, 0.1672, 0.6196], ["Ga", 0.2416, 0.4309, 0.7081], ["Er", 0.4952, 0.811, 0.9386], ["O", 0.1466, 0.3286, 0.62], ["Er", 0.8808, 0.6286, 0.6933], ["N", 0.8351, 0.6705, 0.9622], ["O", 0.7178, 0.6978, 0.7265], ["N", 0.3257, 0.66, 0.9631], ["N", 0.8877, 0.9431, 0.7817], ["O", 0.5049, 0.999, 0.9631], ["Er", 0.4871, 0.6515, 0.8381], ["N", 0.2038, 0.5563, 0.732], ["O", 0.0948, 0.7608, 0.7167], ["Ga", 0.9145, 0.1678, 0.6973], ["O", 0.6643, 0.355, 0.9664], ["Er", 0.7163, 0.7015, 0.7738], ["O", 0.8146, 0.6585, 0.6204], ["N", 0.0979, 0.2533, 0.7818], ["N", 0.319, 0.7567, 0.6724], ["O", 0.8422, 0.5172, 0.7356], ["Ga", 0.3357, 0.0181, 0.6409], ["Er", 0.2946, 0.9417, 0.8359], ["Ga", 0.2436, 0.3739, 0.8849], ["O", 0.689, 0.8398, 0.9638], ["O", 0.8838, 0.2326, 0.9038], ["O", 0.9334, 0.7109, 0.7886], ["Er", 0.4123, 0.2266, 0.7724], ["O", 0.508, 0.5058, 0.621], ["Er", 0.9743, 0.3559, 0.6474], ["O", 0.5008, 0.0744, 0.6747], ["Ga", 0.0141, 0.6721, 0.9485], ["Ga", 0.1789, 0.6944, 0.6401], ["N", 0.6227, 0.87, 0.6852], ["Ga", 0.8584, 0.8438, 0.9458], ["Ga", 0.6574, 0.5131, 0.9471], ["O", 0.8283, 0.1936, 0.6163], ["O", 0.4074, 0.507, 0.6858], ["N", 0.7995, 0.158, 0.8157], ["Er", 0.0558, 0.641, 0.7587], ["O", 0.3365, 0.1728, 0.966], ["N", 0.9397, 0.04, 0.7191], ["Ga", 0.121, 0.2068, 0.8196], ["O", 0.9786, 0.6298, 0.9097], ["O", 0.5061, 0.4826, 0.7689], ["Er", 0.5238, 0.3236, 0.8806], ["O", 0.2931, 0.5218, 0.8132], ["Ga", 0.6507, 0.4742, 0.6382], ["Er", 0.2415, 0.9918, 0.7155], ["O", 0.2282, 0.7587, 0.7938], ["N", 0.1823, 0.0315, 0.7599], ["O", 0.1461, 0.0414, 0.822], ["N", 0.9914, 0.4905, 0.9611], ["N", 0.5801, 0.8014, 0.7957], ["O", 0.8184, 0.2291, 0.7529], ["N", 0.4605, 0.0757, 0.8], ["Er", 0.7705, 0.29, 0.9351], ["O", 0.0209, 0.5267, 0.6172], ["O", 0.4055, 0.9295, 0.7304], ["N", 0.0949, 0.2431, 0.8566]]}, "structure_after_r2scan": {"lattice_angstrom": [[9.228, 5.328, 0.0], [-9.228, 5.328, 0.0], [0.0, 0.0, 46.936]], "sites_fractional": [["Si", 0.0041, 0.5049, 0.5829], ["Si", 0.1698, 0.8357, 0.5858], ["Si", 0.9993, 0.9969, 0.5832], ["Si", 0.1629, 0.3317, 0.585], ["Si", 0.3316, 0.665, 0.5841], ["Si", 0.3329, 0.1674, 0.5844], ["Si", 0.501, 0.5007, 0.5854], ["Si", 0.6658, 0.834, 0.5859], ["Si", 0.498, 0.0013, 0.5843], ["Si", 0.667, 0.3316, 0.5839], ["Si", 0.831, 0.6639, 0.5844], ["Si", 0.8328, 0.1707, 0.5828], ["C", 0.1691, 0.6701, 0.5703], ["C", 0.333, 0.002, 0.5708], ["C", 0.1657, 0.1665, 0.5712], ["C", 0.333, 0.498, 0.5719], ["C", 0.4993, 0.8335, 0.5718], ["C", 0.5, 0.3344, 0.5715], ["C", 0.6659, 0.6671, 0.5713], ["C", 0.8331, 0.0009, 0.5712], ["C", 0.6644, 0.1656, 0.5701], ["C", 0.8335, 0.4998, 0.5709], ["C", 0.9992, 0.8301, 0.5713], ["C", 0.001, 0.3359, 0.5702], ["Si", 0.1673, 0.6678, 0.5303], ["Si", 0.3331, 0.0001, 0.5305], ["Si", 0.1665, 0.1667, 0.5305], ["Si", 0.3333, 0.4993, 0.5308], ["Si", 0.5, 0.8334, 0.5308], ["Si", 0.4999, 0.3335, 0.5307], ["Si", 0.6664, 0.6668, 0.5307], ["Si", 0.8329, 0.9997, 0.5306], ["Si", 0.6657, 0.1663, 0.5301], ["Si", 0.8333, 0.5002, 0.5304], ["Si", 0.9998, 0.8321, 0.5306], ["Si", 0.0005, 0.3338, 0.5301], ["C", 0.1667, 0.5, 0.5169], ["C", 0.3333, 0.8333, 0.5169], ["C", 0.1667, 1.0, 0.5169], ["C", 0.3333, 0.3333, 0.5169], ["C", 0.5, 0.6667, 0.5169], ["C", 0.5, 0.1667, 0.5169], ["C", 0.6667, 0.5, 0.5169], ["C", 0.8333, 0.8333, 0.5169], ["C", 0.6667, 1.0, 0.5169], ["C", 0.8333, 0.3333, 0.5169], ["C", 0.0, 0.6667, 0.5169], ["C", 0.0, 0.1667, 0.5169], ["Si", 0.1667, 0.5, 0.4766], ["Si", 0.3333, 0.8333, 0.4766], ["Si", 0.1667, 1.0, 0.4766], ["Si", 0.3333, 0.3333, 0.4766], ["Si", 0.5, 0.6667, 0.4766], ["Si", 0.5, 0.1667, 0.4766], ["Si", 0.6667, 0.5, 0.4766], ["Si", 0.8333, 0.8333, 0.4766], ["Si", 0.6667, 1.0, 0.4766], ["Si", 0.8333, 0.3333, 0.4766], ["Si", 0.0, 0.6667, 0.4766], ["Si", 0.0, 0.1667, 0.4766], ["C", 0.1667, 0.6667, 0.4631], ["C", 0.3333, 0.0, 0.4631], ["C", 0.1667, 0.1667, 0.4631], ["C", 0.3333, 0.5, 0.4631], ["C", 0.5, 0.8333, 0.4631], ["C", 0.5, 0.3333, 0.4631], ["C", 0.6667, 0.6667, 0.4631], ["C", 0.8333, 0.0, 0.4631], ["C", 0.6667, 0.1667, 0.4631], ["C", 0.8333, 0.5, 0.4631], ["C", 0.0, 0.8333, 0.4631], ["C", 0.0, 0.3333, 0.4631], ["Si", 0.1667, 0.6667, 0.4229], ["Si", 0.3333, 0.0, 0.4229], ["Si", 0.1667, 0.1667, 0.4229], ["Si", 0.3333, 0.5, 0.4229], ["Si", 0.5, 0.8333, 0.4229], ["Si", 0.5, 0.3333, 0.4229], ["Si", 0.6667, 0.6667, 0.4229], ["Si", 0.8333, 0.0, 0.4229], ["Si", 0.6667, 0.1667, 0.4229], ["Si", 0.8333, 0.5, 0.4229], ["Si", 0.0, 0.8333, 0.4229], ["Si", 0.0, 0.3333, 0.4229], ["C", 1.0, 0.5, 0.4096], ["C", 0.1667, 0.8333, 0.4096], ["C", 0.0, 0.0, 0.4096], ["C", 0.1667, 0.3333, 0.4096], ["C", 0.3333, 0.6667, 0.4096], ["C", 0.3333, 0.1667, 0.4096], ["C", 0.5, 0.5, 0.4096], ["C", 0.6667, 0.8333, 0.4096], ["C", 0.5, 1.0, 0.4096], ["C", 0.6667, 0.3333, 0.4096], ["C", 0.8333, 0.6667, 0.4096], ["C", 0.8333, 0.1667, 0.4096], ["Si", 1.0, 0.5, 0.3693], ["Si", 0.1667, 0.8333, 0.3693], ["Si", 0.0, 0.0, 0.3693], ["Si", 0.1667, 0.3333, 0.3693], ["Si", 0.3333, 0.6667, 0.3693], ["Si", 0.3333, 0.1667, 0.3693], ["Si", 0.5, 0.5, 0.3693], ["Si", 0.6667, 0.8333, 0.3693], ["Si", 0.5, 1.0, 0.3693], ["Si", 0.6667, 0.3333, 0.3693], ["Si", 0.8333, 0.6667, 0.3693], ["Si", 0.8333, 0.1667, 0.3693], ["C", 0.1667, 0.6667, 0.3558], ["C", 0.3333, 0.0, 0.3558], ["C", 0.1667, 0.1667, 0.3558], ["C", 0.3333, 0.5, 0.3558], ["C", 0.5, 0.8333, 0.3558], ["C", 0.5, 0.3333, 0.3558], ["C", 0.6667, 0.6667, 0.3558], ["C", 0.8333, 0.0, 0.3558], ["C", 0.6667, 0.1667, 0.3558], ["C", 0.8333, 0.5, 0.3558], ["C", 0.0, 0.8333, 0.3558], ["C", 0.0, 0.3333, 0.3558], ["H", 0.1667, 0.6667, 0.3331], ["H", 0.3333, 0.0, 0.3331], ["H", 0.1667, 0.1667, 0.3331], ["H", 0.3333, 0.5, 0.3331], ["H", 0.5, 0.8333, 0.3331], ["H", 0.5, 0.3333, 0.3331], ["H", 0.6667, 0.6667, 0.3331], ["H", 0.8333, 0.0, 0.3331], ["H", 0.6667, 0.1667, 0.3331], ["H", 0.8333, 0.5, 0.3331], ["H", 0.0, 0.8333, 0.3331], ["H", 0.0, 0.3333, 0.3331], ["Si", 0.9988, 0.4964, 0.9986], ["Si", 0.1689, 0.8362, 0.9971], ["Si", 0.0008, 0.0007, 0.0011], ["Si", 0.1644, 0.3307, 0.9997], ["Si", 0.3296, 0.6633, 0.9989], ["Si", 0.3348, 0.1659, 0.0009], ["Si", 0.4953, 0.4979, 0.9984], ["Si", 0.6711, 0.8333, 0.9993], ["Si", 0.5007, 0.9997, 0.9991], ["Si", 0.6655, 0.3364, 0.0009], ["Si", 0.8348, 0.6677, 1.0], ["Si", 0.8332, 0.1657, 0.9988], ["C", 0.1646, 0.6664, 0.0125], ["C", 0.335, 0.9993, 0.0127], ["C", 0.1675, 0.1661, 0.0134], ["C", 0.3312, 0.4979, 0.0131], ["C", 0.5018, 0.8326, 0.0117], ["C", 0.4991, 0.3342, 0.0138], ["C", 0.6656, 0.6648, 0.0123], ["C", 0.833, 0.0005, 0.0133], ["C", 0.6669, 0.1674, 0.0121], ["C", 0.8346, 0.5009, 0.0131], ["C", 0.0009, 0.8339, 0.013], ["C", 0.9982, 0.3309, 0.0129], ["Si", 0.1659, 0.6665, 0.0528], ["Si", 0.3334, 0.9992, 0.0532], ["Si", 0.1669, 0.1668, 0.0537], ["Si", 0.3329, 0.4994, 0.0532], ["Si", 0.5002, 0.8329, 0.0529], ["Si", 0.4997, 0.3337, 0.0537], ["Si", 0.666, 0.666, 0.0532], ["Si", 0.8329, 0.0001, 0.0535], ["Si", 0.6666, 0.1666, 0.0532], ["Si", 0.8343, 0.5007, 0.0535], ["Si", 0.0003, 0.8329, 0.0533], ["Si", 0.9998, 0.3332, 0.0533], ["C", 0.1667, 0.5, 0.0669], ["C", 0.3333, 0.8333, 0.0669], ["C", 0.1667, 1.0, 0.0669], ["C", 0.3333, 0.3333, 0.0669], ["C", 0.5, 0.6667, 0.0669], ["C", 0.5, 0.1667, 0.0669], ["C", 0.6667, 0.5, 0.0669], ["C", 0.8333, 0.8333, 0.0669], ["C", 0.6667, 1.0, 0.0669], ["C", 0.8333, 0.3333, 0.0669], ["C", 0.0, 0.6667, 0.0669], ["C", 0.0, 0.1667, 0.0669], ["Si", 0.1667, 0.5, 0.1073], ["Si", 0.3333, 0.8333, 0.1073], ["Si", 0.1667, 1.0, 0.1073], ["Si", 0.3333, 0.3333, 0.1073], ["Si", 0.5, 0.6667, 0.1073], ["Si", 0.5, 0.1667, 0.1073], ["Si", 0.6667, 0.5, 0.1073], ["Si", 0.8333, 0.8333, 0.1073], ["Si", 0.6667, 1.0, 0.1073], ["Si", 0.8333, 0.3333, 0.1073], ["Si", 0.0, 0.6667, 0.1073], ["Si", 0.0, 0.1667, 0.1073], ["C", 0.1667, 0.6667, 0.1207], ["C", 0.3333, 0.0, 0.1207], ["C", 0.1667, 0.1667, 0.1207], ["C", 0.3333, 0.5, 0.1207], ["C", 0.5, 0.8333, 0.1207], ["C", 0.5, 0.3333, 0.1207], ["C", 0.6667, 0.6667, 0.1207], ["C", 0.8333, 0.0, 0.1207], ["C", 0.6667, 0.1667, 0.1207], ["C", 0.8333, 0.5, 0.1207], ["C", 0.0, 0.8333, 0.1207], ["C", 0.0, 0.3333, 0.1207], ["Si", 0.1667, 0.6667, 0.1609], ["Si", 0.3333, 0.0, 0.1609], ["Si", 0.1667, 0.1667, 0.1609], ["Si", 0.3333, 0.5, 0.1609], ["Si", 0.5, 0.8333, 0.1609], ["Si", 0.5, 0.3333, 0.1609], ["Si", 0.6667, 0.6667, 0.1609], ["Si", 0.8333, 0.0, 0.1609], ["Si", 0.6667, 0.1667, 0.1609], ["Si", 0.8333, 0.5, 0.1609], ["Si", 0.0, 0.8333, 0.1609], ["Si", 0.0, 0.3333, 0.1609], ["C", 1.0, 0.5, 0.1742], ["C", 0.1667, 0.8333, 0.1742], ["C", 0.0, 0.0, 0.1742], ["C", 0.1667, 0.3333, 0.1742], ["C", 0.3333, 0.6667, 0.1742], ["C", 0.3333, 0.1667, 0.1742], ["C", 0.5, 0.5, 0.1742], ["C", 0.6667, 0.8333, 0.1742], ["C", 0.5, 1.0, 0.1742], ["C", 0.6667, 0.3333, 0.1742], ["C", 0.8333, 0.6667, 0.1742], ["C", 0.8333, 0.1667, 0.1742], ["Si", 1.0, 0.5, 0.2146], ["Si", 0.1667, 0.8333, 0.2146], ["Si", 0.0, 0.0, 0.2146], ["Si", 0.1667, 0.3333, 0.2146], ["Si", 0.3333, 0.6667, 0.2146], ["Si", 0.3333, 0.1667, 0.2146], ["Si", 0.5, 0.5, 0.2146], ["Si", 0.6667, 0.8333, 0.2146], ["Si", 0.5, 1.0, 0.2146], ["Si", 0.6667, 0.3333, 0.2146], ["Si", 0.8333, 0.6667, 0.2146], ["Si", 0.8333, 0.1667, 0.2146], ["C", 0.1667, 0.6667, 0.228], ["C", 0.3333, 0.0, 0.228], ["C", 0.1667, 0.1667, 0.228], ["C", 0.3333, 0.5, 0.228], ["C", 0.5, 0.8333, 0.228], ["C", 0.5, 0.3333, 0.228], ["C", 0.6667, 0.6667, 0.228], ["C", 0.8333, 0.0, 0.228], ["C", 0.6667, 0.1667, 0.228], ["C", 0.8333, 0.5, 0.228], ["C", 0.0, 0.8333, 0.228], ["C", 0.0, 0.3333, 0.228], ["H", 0.1667, 0.6667, 0.2508], ["H", 0.3333, 0.0, 0.2508], ["H", 0.1667, 0.1667, 0.2508], ["H", 0.3333, 0.5, 0.2508], ["H", 0.5, 0.8333, 0.2508], ["H", 0.5, 0.3333, 0.2508], ["H", 0.6667, 0.6667, 0.2508], ["H", 0.8333, 0.0, 0.2508], ["H", 0.6667, 0.1667, 0.2508], ["H", 0.8333, 0.5, 0.2508], ["H", 0.0, 0.8333, 0.2508], ["H", 0.0, 0.3333, 0.2508], ["N", 0.1855, 0.8432, 0.6224], ["Ga", 0.8349, 0.84, 0.6378], ["N", 0.9199, 0.9114, 0.9078], ["O", 0.5658, 0.2038, 0.9133], ["O", 0.5625, 0.2581, 0.7303], ["O", 0.0285, 0.5173, 0.8478], ["Ga", 0.9398, 0.269, 0.785], ["O", 0.6697, 0.3346, 0.6189], ["N", 0.6654, 0.437, 0.6777], ["O", 0.6858, 0.5098, 0.9077], ["O", 0.0341, 0.5556, 0.6719], ["N", 0.4906, 0.4891, 0.961], ["O", 0.4296, 0.4704, 0.8663], ["Er", 0.3595, 0.0267, 0.9341], ["Ga", 0.1691, 0.4947, 0.9472], ["Ga", 0.1772, 0.5936, 0.8196], ["O", 0.1057, 0.8284, 0.8662], ["O", 0.2417, 0.0478, 0.6724], ["Er", 0.915, 0.2818, 0.8603], ["O", 0.8026, 0.2338, 0.6822], ["N", 0.1601, 0.3233, 0.9625], ["Ga", 0.3255, 0.3206, 0.947], ["O", 0.2017, 0.4943, 0.9049], ["O", 0.4982, 0.0098, 0.6197], ["Er", 0.6802, 0.0306, 0.6476], ["Ga", 0.0541, 0.9029, 0.7892], ["Er", 0.4763, 0.6676, 0.6522], ["Ga", 0.7424, 0.3311, 0.751], ["Ga", 0.1848, 0.6396, 0.7003], ["N", 0.2438, 0.2263, 0.911], ["O", 0.9092, 0.0799, 0.6591], ["Er", 0.8452, 0.5186, 0.822], ["Er", 0.4426, 0.8794, 0.7759], ["O", 0.7556, 0.6268, 0.8436], ["Er", 0.2928, 0.4555, 0.7675], ["O", 0.7078, 0.3107, 0.8477], ["O", 0.8498, 0.7835, 0.6743], ["Ga", 0.4765, 0.8892, 0.6964], ["O", 0.356, 0.1138, 0.8652], ["Er", 0.1406, 0.1509, 0.6488], ["N", 0.6672, 0.836, 0.6231], ["Ga", 0.6494, 0.1902, 0.8143], ["O", 0.8332, 0.1648, 0.9631], ["Er", 0.1864, 0.6822, 0.8869], ["O", 0.9925, 0.0038, 0.966], ["O", 0.3277, 0.7352, 0.8464], ["Ga", 0.0337, 0.0747, 0.7542], ["Er", 0.545, 0.466, 0.7167], ["N", 0.1711, 0.8461, 0.9607], ["Ga", 0.7613, 0.9632, 0.801], ["O", 0.3122, 0.3214, 0.7316], ["Er", 0.9962, 0.1497, 0.933], ["Ga", 0.6363, 0.2534, 0.6877], ["O", 0.6925, 0.3548, 0.7887], ["Er", 0.8679, 0.7002, 0.8856], ["O", 0.0126, 0.4675, 0.7919], ["O", 0.1081, 0.3085, 0.6816], ["O", 0.3235, 0.6539, 0.6193], ["O", 0.9999, 0.9829, 0.6185], ["Er", 0.1296, 0.0481, 0.8779], ["Ga", 0.7766, 0.8551, 0.7045], ["O", 0.3674, 0.8521, 0.9089], ["O", 0.3245, 0.162, 0.6198], ["Ga", 0.2494, 0.4199, 0.7071], ["Er", 0.4943, 0.8136, 0.94], ["O", 0.1471, 0.3203, 0.6203], ["Er", 0.8896, 0.6198, 0.6926], ["N", 0.8374, 0.6682, 0.9618], ["O", 0.7153, 0.6879, 0.7282], ["N", 0.3264, 0.6564, 0.9628], ["N", 0.8924, 0.9291, 0.7814], ["O", 0.5029, 0.9961, 0.9633], ["Er", 0.4741, 0.6451, 0.8374], ["N", 0.2046, 0.539, 0.732], ["O", 0.0997, 0.7497, 0.7167], ["Ga", 0.921, 0.1556, 0.6959], ["O", 0.6679, 0.3506, 0.9659], ["Er", 0.7189, 0.6896, 0.7743], ["O", 0.8161, 0.657, 0.6206], ["N", 0.1045, 0.2403, 0.7815], ["N", 0.3215, 0.7478, 0.6729], ["O", 0.8503, 0.5083, 0.7344], ["Ga", 0.336, 0.0117, 0.6406], ["Er", 0.2982, 0.9433, 0.8372], ["Ga", 0.2515, 0.3688, 0.8846], ["O", 0.6877, 0.8376, 0.9633], ["O", 0.8895, 0.2316, 0.9035], ["O", 0.9345, 0.6946, 0.7873], ["Er", 0.424, 0.2192, 0.7701], ["O", 0.5104, 0.5051, 0.6216], ["Er", 0.9814, 0.3475, 0.6465], ["O", 0.5059, 0.0667, 0.6759], ["Ga", 0.0174, 0.6702, 0.9485], ["Ga", 0.1823, 0.6877, 0.6401], ["N", 0.6275, 0.8642, 0.685], ["Ga", 0.8587, 0.8408, 0.9454], ["Ga", 0.6603, 0.5089, 0.9468], ["O", 0.8289, 0.1879, 0.6172], ["O", 0.4216, 0.5114, 0.6867], ["N", 0.8083, 0.1482, 0.8155], ["Er", 0.0584, 0.6277, 0.758], ["O", 0.3383, 0.1687, 0.9658], ["N", 0.9373, 0.0288, 0.7194], ["Ga", 0.1207, 0.1871, 0.8192], ["O", 0.991, 0.6253, 0.9095], ["O", 0.5088, 0.4685, 0.7695], ["Er", 0.5399, 0.3202, 0.8797], ["O", 0.2953, 0.5151, 0.8115], ["Ga", 0.6559, 0.474, 0.6381], ["Er", 0.2499, 0.9771, 0.715], ["O", 0.2282, 0.7493, 0.7928], ["N", 0.1901, 0.0214, 0.7589], ["O", 0.1443, 0.0206, 0.8218], ["N", 0.9925, 0.4873, 0.9609], ["N", 0.5835, 0.7912, 0.7961], ["O", 0.8265, 0.2213, 0.7528], ["N", 0.4646, 0.0672, 0.7998], ["Er", 0.7781, 0.2925, 0.9348], ["O", 0.0222, 0.519, 0.6179], ["O", 0.4091, 0.9164, 0.7314], ["N", 0.1002, 0.233, 0.856]]}, "definitions": "The barrier for holes is the channel's valence edge less the insulator's, and that for electrons is the insulator's conduction edge less the channel's. By our own rule, the glass's valence edge passes over one filled level for every 20 anions, which in oxides usually puts it 0.2 to 0.7 eV under the highest, and with nitrogen can put it further. Its conduction edge passes over up to as many empty levels that are spread over fewer than ten atoms.", "run_times": ["r²SCAN and HSE06 on the channel's crystal in our DFT code (8 atoms): 8 s on 16 vCPUs (Intel Xeon).", "melt, quench and vibrations of the glass with PET-MAD, 6 runs (115 atoms): 1,894 to 1,980 s each on 4 vCPUs (AMD EPYC).", "r²SCAN relaxation of the glass in our DFT code, 6 runs (115 atoms): 188 to 830 s each on 16 vCPUs (AMD EPYC, Intel Xeon).", "levels of the glass in our DFT code, once with HSE06 and twice with dielectric-dependent PBE0, 6 runs (115 atoms): 333 to 628 s each on 16 vCPUs (AMD EPYC, Intel Xeon).", "melt and quench of the insulator on the channel with PET-MAD, 10 runs (289 atoms): 849 to 2,243 s each on 16 vCPUs (AMD EPYC, Intel Xeon).", "r²SCAN relaxation of the stack in our DFT code, 10 runs (385 atoms): 232 to 567 s each on 16 vCPUs (AMD EPYC, Intel Xeon)."]}